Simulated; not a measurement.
{"formula": "BaAsS2", "space_group": "P2_1/c", "property": "Bader charges", "method": {"name": "r²SCAN+rVV10, with Bader's analysis of the density", "program": "our DFT code", "known_error": "In our tests on over 100 crystals, our DFT code's and VASP's mean charges of an element differed by 0.01 e in the median, and by about 0.3 e at most, in perchlorates, where our DFT code's match a calculation with all the electrons."}, "notes": ["A Bader charge is not an oxidation state: in a salt it's usually smaller, and in an alloy it also counts how the atoms share the space.", "Our own script averages the atoms' charges, and gives any maximum of the density on a bond between two like atoms of a non-metal or metalloid to those atoms.", "The remaining notes are on the crystal's structure and ground state.", "The gap in r²SCAN+rVV10 is typically 20 to 30% too narrow, by our tests."], "structure": {"cell": {"a": 5.675, "b": 8.088, "c": 9.677, "beta": 95.41}, "sites": [["Ba", "4e", 0.1176, 0.0357, 0.2684], ["As", "4e", 0.4768, 0.1534, 0.9713], ["S", "4e", 0.135, 0.724, 0.5059], ["S", "4e", 0.3893, 0.1255, 0.742]], "relaxed_in": "r²SCAN+rVV10", "starting_structure": "a calculated one from the Alexandria database"}, "values": {"mean_charges_e": {"Ba": 1.5, "As": 0.49, "S": -1.0}, "mean_basin_volumes_Å3": {"Ba": 27.1, "As": 21.8, "S": 30.8}}, "ground_state": {"method": "r²SCAN+rVV10", "program": "our DFT code", "energy_above_hull_meV_per_atom": 27, "magnetic_order": "none"}, "run_times": {"this_property": ["Our DFT code, r²SCAN+rVV10 single point with Bader charges (16 atoms, 90 k-points): 14 s on 16 vCPUs (AMD EPYC)."]}}